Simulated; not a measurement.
{"formula": "YRh2Ga", "space_group": "P4/mmm", "property": "Bader charges", "method": {"name": "r²SCAN, with Bader's analysis of the density", "program": "our DFT code", "known_error": "In our tests on over 100 crystals, our DFT code's and VASP's mean charges of an element differed by 0.01 e in the median, and by about 0.3 e at most, in perchlorates, where our DFT code's match a calculation with all the electrons."}, "notes": ["A Bader charge is not an oxidation state: in a salt it's usually smaller, and in an alloy it also counts how the atoms share the space.", "Our own script averages the atoms' charges, and gives any maximum of the density on a bond between two like atoms of a non-metal or metalloid to those atoms.", "Electrons between the atoms, as in an electride, count as an atom's unless the density has a maximum there."], "structure": {"cell": {"a": 4.332, "c": 3.5}, "sites": [["Y", "1a", 0, 0, 0], ["Rh", "2e", 0, 0.5, 0.5], ["Ga", "1c", 0.5, 0.5, 0]], "relaxed_in": "r²SCAN", "starting_structure": "a calculated one from the Open Quantum Materials Database"}, "values": {"mean_charges_e": {"Y": 1.62, "Rh": -0.89, "Ga": 0.16}, "mean_basin_volumes_Å3": {"Y": 12.6, "Rh": 19.2, "Ga": 14.6}}, "ground_state": {"method": "r²SCAN", "program": "our DFT code", "energy_above_hull_meV_per_atom": 64, "magnetic_order": "none"}, "notes_on_the_results": {"notes": ["The remaining notes are on the crystal's structure and ground state.", "The crystal lies 64 meV per atom above another structure of this formula, one from Alexandria in space group R-3m."]}, "run_times": {"this_property": ["Our DFT code, r²SCAN single point with Bader charges (4 atoms, 3,146 k-points): 17 s on 4 vCPUs (Intel Xeon)."]}}